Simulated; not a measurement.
{"title": "K dissolved in Zr", "series": ["Guests in Zr, on the host's site", "K in elemental metals, on the host's site"], "method": "Plane-wave PAW DFT in our DFT code, in a neutral periodic cell of the ideal crystal, of fixed size, at 0 K, with no zero-point energy or spin–orbit coupling. The learned potential PET-MAD-S 1.6 proposed starting structures, and gives none of the values. r²SCAN relaxed them with quicker settings: a 2×2×2 k-mesh, a smearing of 0.2 eV, coarser grids, larger cores for a host's late metals, and plane waves that fade out around 390 eV. r²SCAN's energies are single points at those structures, on a 5×5×4 mesh (interpolated from a coarser one) with that cutoff at 390 eV and a search for lower electronic and magnetic states, and are extrapolated from a smearing of 0.1 eV to none. PBEsol, RPBE and optB86b-vdW gave single points on the coarse mesh, with spin only where r²SCAN has moments and with those structures stretched to each one's own lattice, and take r²SCAN's correction for the mesh.", "definitions": "A solution energy is that of putting one guest atom in the crystal, and is positive where that costs energy. The guest comes from body-centred cubic K. A removed host atom joins the host. A relaxation volume is by how much the defect would swell the crystal at a fixed shape (which the bulk modulus also assumes), from the cell's pressure. The strain energy is roughly what that swelling would take off the solution energy, and hasn't been taken off. A route's highest saddle includes the making of any vacancy, and so is its activation energy in equilibrium, along its easiest direction. Routes and sites that aren't listed aren't compared, and may be lower.", "known_errors": "These solution energies haven't been checked against measurements. In metals, solutes' activation energies by vacancies were on average 6% off the measured ones, and their differences 74%. That misses our mark for the differences. In tests, a final mesh 1.6 times as dense moved 9 solution energies by 0.03 eV on average (0.9% of their size, and 0.06 eV at most). Cells of twice the size moved 15 solution energies by 0.05 eV on average (1.4% of their size, and 0.19 eV at most). VASP in our DFT code's place moved 9 solution energies by 0.01 eV on average (0.3% of their size, and 0.03 eV at most).", "host": {"name": "Zr", "structure": "hexagonal close-packed", "space_group": "P6_3/mmc (194)", "r²SCAN lattice constants, Å": [3.245, 3.245, 5.155], "r²SCAN bulk modulus, GPa": 95, "supercell": "96 sites, at least 12.98 Å from their images"}, "sites": {"on the Zr site": {"solution energy, eV": {"r²SCAN": 3.39, "PBEsol": 3.24, "RPBE": 3.42, "optB86b-vdW": 3.14}, "agreement": "r²SCAN, PBEsol, RPBE and optB86b-vdW put it from 3.14 to 3.42 eV, a spread of 8% of r²SCAN's value.", "in r²SCAN": {"guest's nearest atoms' distances, Å": {"Zr": [3.28, 3.28, 3.28, 3.29, 3.29, 3.29, 3.32, 3.32, 3.33, 3.33, 3.33, 3.33]}, "guest's moment, μB": 0.0, "relaxation volume, Å³": 9.0, "those distances in the perfect crystal, Å": {"Zr": [3.19, 3.19, 3.19, 3.19, 3.19, 3.19, 3.24, 3.24, 3.24, 3.24, 3.24, 3.24]}, "guest's distance from the site, Å": 0.0, "largest move of a host atom, Å": 0.11, "strain energy of the fixed cell, eV": 0.01, "atoms around the guest (x y z from it, Å)": "Zr -1.71 -0.98 -2.63; Zr 1.71 -0.99 -2.63; Zr 0.00 1.97 -2.63; Zr 0.00 1.97 2.63; Zr -1.70 -0.98 2.63; Zr 1.71 -0.98 2.63; Zr 1.67 2.87 0.00; Zr -1.65 -2.88 0.00; Zr 1.66 -2.88 0.00; Zr -3.33 0.01 0.00; Zr 3.33 0.01 0.00; Zr -1.67 2.88 0.00"}}}, "compared": {"each route's highest saddle over the guest on its lowest site, eV": {"by vacancies": {"r²SCAN": 2.67, "PBEsol": 2.52, "RPBE": 2.4, "optB86b-vdW": 2.52}}}, "run_times": ["r²SCAN relaxation of the perfect supercell, in our DFT code (96 atoms): 91 s on 16 vCPUs (AMD EPYC).", "r²SCAN single points at the full cutoff, on the fine mesh with a search for lower electronic states, and on the coarse mesh, in our DFT code (96 atoms): 557 s on 16 vCPUs (AMD EPYC).", "single points in PBEsol, RPBE, optB86b-vdW, in our DFT code (96 atoms): 147 s on 8 vCPUs (AMD EPYC).", "relaxations of a reference crystal or molecule in each functional, in our DFT code, 4 runs (2 atoms): 6 to 15 s each on 8 vCPUs (AMD EPYC).", "a search for single sites' forms with the learned potential PET-MAD-S 1.6, which only proposes structures (96 atoms): 34 s on 4 vCPUs (AMD EPYC).", "r²SCAN relaxations of one site, in our DFT code (96 atoms): 132 s on 8 vCPUs (AMD EPYC 9755).", "r²SCAN single points at the full cutoff, on the fine mesh with a search for lower electronic states, and on the coarse mesh, in our DFT code (96 atoms): 34 s on one H100.", "single points in PBEsol, RPBE, optB86b-vdW, in our DFT code (96 atoms): 17 s on one H100."]}